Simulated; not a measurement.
{"formula": "Rb2Pb3I8", "space_group": "C2/m", "property": "lattice thermal conductivity", "of": {"temperature_K": 600}, "method": {"name": "the phonons' Boltzmann equation by relaxation times, with three-phonon and isotope scattering, and wave-like tunnelling between branches, on forces from r²SCAN+rVV10", "program": "The DFT code and phono3py 4.13, with our own scripts for the force constants", "known_error": "In our tests near 300 K, some in PBEsol, crystals that were too anharmonic for this method or had imaginary modes came out at 0.3 to 4 times the measured value."}, "notes": ["The crystal is taken as perfectly ordered, and any mixing of its elements on one kind of site, as in a solid solution, would usually lower the conductivity, and greatly if their masses differ widely.", "An element's sites are numbered in the order in which the structure lists them.", "Wavevectors q are in the reciprocal axes of the conventional cell.", "The vibrations are calculated without spin–orbit coupling, which can shift them with such heavy atoms.", "The remaining notes are on the crystal's structure and ground state.", "Without spin–orbit coupling, the gap in r²SCAN+rVV10 of a halide of Tl or Pb is typically about 10% too narrow.", "With spin–orbit coupling a gap in r²SCAN+rVV10 is usually too narrow, so it needn't be nearer the real one than the gap without."], "caution": "Some of these results are doubtful; see the notes after them.", "structure": {"cell": {"a": 17.655, "b": 9.214, "c": 8.102, "beta": 107.27}, "sites": [["Rb", "4i", 0.2566, 0, 0.83], ["Pb", "2a", 0, 0, 0], ["Pb", "4h", 0, 0.2577, 0.5], ["I", "4i", 0.112, 0, 0.398], ["I", "4i", 0.3834, 0, 0.554], ["I", "8j", 0.107, 0.2461, 0.8988]], "relaxed_in": "r²SCAN+rVV10", "starting_structure": "a calculated one from the Alexandria database"}, "values": {"conductivity_W_per_m_K": null}, "ground_state": {"method": "r²SCAN+rVV10", "program": "dft", "energy_above_hull_meV_per_atom": 42, "magnetic_order": "none"}, "notes_on_the_results": {"notes": ["The conductivity isn't settled, since the fitted force constants give imaginary phonons, among them one of 5i cm⁻¹ at q = (1/2, 0, −1/12) (in the Brillouin zone of C2/m), moving the atoms mostly along b, with 55% of its kinetic energy on I (30% on I3 and 13% on I2), 34% on Pb (23% on Pb2 and 11% on Pb1) and 11% on Rb, which may be the fit's error or a real instability.", "With the imaginary modes simply left out, phono3py gives 0.22 W/(m K) at 600 K, as a mean over directions, with principal values from 0.21 to 0.24. That is by relaxation times and tunnelling, and without four-phonon scattering. It may be far off, and counts as no value. In our test in DFT, five real crystals with modes of up to 110i cm⁻¹ came out at 0.3 to 1.9 times their measured conductivities.", "A separate calculation of its harmonic spectrum, by frozen waves, found no imaginary mode at its own wavevectors."]}, "run_times": {"this_property": ["Drawing of randomly displaced supercells: 2 s on 4 vCPUs (AMD EPYC).", "r²SCAN+rVV10 single point, 104 runs: from 6 s (39 atoms, 4 k-points) to 62 s (65 atoms, 2 k-points) on 16 vCPUs, summing to 17 min.", "r²SCAN+rVV10 single point, 8 runs: from 11 s (52 atoms, 1 k-point) to 13 s (39 atoms, 2 k-points) on 4 vCPUs (AMD EPYC), summing to 98 s.", "r²SCAN DFPT permittivity and Born charges with their ground state (13 atoms, 24 k-points, further k-points of its own for the field's response): 62 s on 16 vCPUs (Intel Xeon).", "phono3py, harmonic phonons, after a fit of force constants to given forces (13 atoms, 630 q-points): 78 s on 16 vCPUs (AMD EPYC).", "phono3py, phonon Boltzmann transport by relaxation times with three-phonon scattering, after a fit of force constants to given forces (13 atoms, 630 q-points): 4.7 min on 16 vCPUs (AMD EPYC).", "Together these used 6.6 vCPU-hours."]}}